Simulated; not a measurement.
{"formula": "Mg2Cu", "space_group": "Fddd", "property": "relaxed structure and ground state", "method": {"name": "AM05", "program": "VASP 6.6.1", "in_general": "The crystal is relaxed with density functional theory in VASP, a plane-wave PAW code, using AM05, a GGA functional, with spin. DFT starts from a learned potential's guess (PET-MAD or PET-OMat) where that lies near the starting structure, and from the starting structure too where the guess goes far. A few collinear magnetic orders are tried wherever a moment survives, and the relaxation keeps the starting symmetry unless such an order lowers it. All this is at 0 K, for perfectly ordered crystals, without zero-point energy, spin–orbit coupling, a Hubbard U or long-range dispersion forces. VASP gives the energies, forces and stresses, and our own optimiser moves the atoms and the cell, with the stress corrected for the finite cutoff."}, "values": {"volume_Å3_per_atom": 17.71, "density_g_per_cm3": 3.51, "formation_energy_eV_per_atom": -0.074, "band_gap_eV": 0.0, "magnetic_order": "none"}, "structure": {"origin_choice": 2, "cell": {"a": 5.23, "b": 8.928, "c": 18.206}, "sites": [["Mg", "16f", 0.125, 0.2913, 0.125], ["Mg", "16g", 0.125, 0.125, 0.5417], ["Cu", "16g", 0.125, 0.125, 0.2515]], "relaxed_in": "AM05", "starting_structure": "a measured one from the Crystallography Open Database", "before_relaxation": {"space_group": "Fddd", "origin_choice": 2, "cell": {"a": 5.284, "b": 9.07, "c": 18.25}, "sites": [["Mg", "16f", 0.125, 0.286, 0.125], ["Mg", "16g", 0.125, 0.125, 0.536], ["Cu", "16g", 0.125, 0.125, 0.253]]}}, "measured": ["Measured at an unlisted temperature: a = 5.284 Å, b = 9.070 Å and c = 18.250 Å (Zeitschrift für Metallkunde 42, 321, 1951; COD 1525235). The relaxed volume is 2.8% smaller. In the measured cell, the relaxed fractional coordinates put every atom within 0.11 Å of its measured place."], "notes_on_the_results": {"notes": ["Relaxed Mg₂Cu: space group Fddd, 12 atoms in the primitive cell, 17.71 Å³ per atom, 3.51 g/cm³", "Neighbours: Mg1 has 4 Cu (2 at 2.71 and 2 at 2.74 Å) and 11 Mg at 2.97 to 3.39 Å. Mg2 has 4 Cu (2 at 2.69 and 2 at 2.73 Å) and 11 Mg at 3.00 to 3.39 Å. Cu has 2 Cu at 2.59 Å and 8 Mg at 2.69 to 2.74 Å.", "Formation energy: −0.074 eV per atom, from hcp Mg (space group P6_3/mmc) and fcc Cu (space group Fm-3m).", "Magnetism: no moments. No lower state came from starting with parallel spins.", "Band gap (AM05): none, so it is a metal. Its electrons could fill whole bands, but these overlap the next by at least 1.41 eV. The density of states at the Fermi level, averaged over about 0.1 eV, is 0.29 per eV per atom."]}, "run_times": {"this_calculation": ["VASP, AM05 single point, 4 runs (12 atoms): from 42 s (20 k-points, spin-polarised, light settings) to 1.8 min (256 k-points) on 16 vCPUs (AMD EPYC), summing to 4.8 min.", "The learned potential PET-OMat, finite-difference Hessian to precondition DFT's relaxation, 2 runs (12 atoms): 9 to 10 s each on 4 vCPUs (AMD EPYC).", "VASP, AM05 relaxation, 2 runs (12 atoms): 3.4 min (96 k-points, 6 steps) and 10 min (256 k-points, 9 steps) on 16 vCPUs (AMD EPYC).", "VASP, AM05 single point with band energies (12 atoms, 256 k-points, bands at 97 k-points): 4.0 min on 16 vCPUs (AMD EPYC).", "Together these used 6.0 vCPU-hours."]}}